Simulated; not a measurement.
{"formula": "AgFeSe2", "space_group": "I-42d", "property": "a magnetic insulator's quasiparticle gap, and each spin's band edges", "method": {"name": "spin-polarised G₀W₀, starting from the crystal as relaxed in r²SCAN", "program": "VASP 6.6.1; our DFT code", "settings": {"start": "r²SCAN+U"}, "as_run": ["The shifts are those of like states in self-consistent r²SCAN+U, at the edges' k-points and others near them in energy. That run has a U of 4 eV, starts from the collinear filling of the d orbitals, and tries no other."], "by_quantity": ["band gap, least direct gap: G₀W₀ from r²SCAN+U", "band gap: G₀W₀ from r²SCAN+U with spin–orbit coupling"], "spin_orbit_shift_from": {"band gap": "r²SCAN+U"}, "in_general": "One step of many-body perturbation theory corrects each spin's band edges, in the ground state's magnetic order. Multiplets and phonons are left out, as is spin–orbit coupling unless named. Against 15 magnets' measured, mostly optical gaps, G₀W₀ from r²SCAN missed by 0.35 eV on average. From HSE06 it was near for Mn²⁺, and otherwise 0.8–1.8 eV too wide. In one more, nearly gapless in r²SCAN, both were far too narrow. VASP calculates every self-energy. Our own scripts extrapolate its results in mesh and basis, carry the basis's effect from state to state by a fit, interpolate between k-points, and add spin–orbit shifts from r²SCAN+U, or else PBEsol+U.", "caveats": ["In tests on several magnets, a second GW code with other pseudopotentials gave gaps up to 0.6 eV wider or narrower, which the stated numerical error doesn't cover.", "Iron's U was chosen here to suit measured enthalpies, one measured voltage and the measured band gap of Fe₂O₃."]}, "structure": {"cell": {"a": 5.924, "c": 10.952}, "sites": [["Ag", "4a", 0, 0, 0], ["Fe", "4b", 0, 0, 0.5], ["Se", "8d", 0.2891, 0.25, 0.125]], "relaxed_in": "r²SCAN", "starting_structure": "a calculated one from the Alexandria database"}, "values": {"band_gap_by_G₀W₀_from_r²SCAN+U_in_eV": 1.7, "least_direct_gap_within_one_spin_by_G₀W₀_from_r²SCAN+U_in_eV": 1.86, "splitting_of_the_conduction_edge_between_the_spins_by_G₀W₀_from_r²SCAN+U_in_eV": 0, "splitting_of_the_valence_edge_between_the_spins_by_G₀W₀_from_r²SCAN+U_in_eV": 0, "edges_in_opposite_spins_by_G₀W₀_from_r²SCAN+U": false, "band_gap_of_the_r²SCAN+U_run_from_which_G₀W₀_starts_in_eV": 1.31, "margin_from_the_conduction_edge_up_to_the_lowest_empty_d_level_by_G₀W₀_from_r²SCAN+U_in_eV": 0, "band_gap_by_G₀W₀_from_r²SCAN+U_with_spin–orbit_coupling_in_eV": 1.64, "splitting_of_the_conduction_edge_between_the_spins_by_G₀W₀_from_r²SCAN+U_with_spin–orbit_coupling_in_eV": 0, "margin_from_the_conduction_edge_up_to_the_lowest_empty_d_level_by_G₀W₀_from_r²SCAN+U_with_spin–orbit_coupling_in_eV": 0}, "notes_on_the_results": {"notes": ["G₀W₀ from r²SCAN+U, by VASP, on its structure and magnetic order from r²SCAN, with the screening's full dependence on frequency and without spin–orbit coupling or phonons. The start has a U of 3.5 eV on Fe, on which the result depends. G₀W₀'s self-energy takes that term's place.", "Band gap by G₀W₀: 1.70 eV, indirect, from the zone-boundary point k = (0.5, 0.5, 0) to the zone-boundary point k = (0, 0, 1). The least direct gap is 1.86 eV, at the zone-boundary point k = (0.5, 0.5, 0). Here k is in the reciprocal axes of the conventional cell.", "By their charge within the atoms' spheres, the states at the top are 42% Se p and 19% Ag d, and those at the bottom 73% Fe d. In these runs r²SCAN+U's own gap is 1.31 eV, and these two states lie 1.45 eV apart in it. The electrons' permittivity ε∞, in the RPA on r²SCAN+U's orbitals, is 8.6 on the finest mesh, and 9.3 on the one before. The quasiparticles' weights Z are 0.74 at the top and 0.62 at the bottom.", "Convergence: meshes of 4, 16 and 27 k-points, with the screening and the empty bands cut off at 100 eV, put the two edge states 2.00 eV apart. Extrapolating the mesh changes that by +0.02 eV, and extrapolating the basis by −0.32 eV. These steps are numerical, and only their sum is G₀W₀'s gap. The basis's effect was found on a coarse mesh, with cutoffs of up to 400 eV, and carried to these states by a fit on their orbitals. The gap's numerical error is about ±0.08 eV, mostly from the basis.", "With spin–orbit coupling and the spins along c, the gap is 1.64 eV. The shifts are those of like states in self-consistent r²SCAN+U, at the edges' k-points and others near them in energy. That run has a U of 4 eV, starts from the collinear filling of the d orbitals, and tries no other."], "on_the_method": {"caveats": ["The gap's numerical error is about ±0.08 eV, mostly from the basis."], "uncertainty_of_the_calculation": {"band gap": "0.08 eV"}}}, "run_times": {"this_calculation": ["Our DFT code, r²SCAN single point with band energies (8 atoms, 200 k-points, bands at 7 k-points, spin-polarised): 29 s on 4 vCPUs (AMD EPYC)."]}}